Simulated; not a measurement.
{"formula": "Ta3NbMn2", "space_group": "P4/mmm", "property": "plasma frequency and Fermi velocity", "method": {"name": "r²SCAN", "program": "The DFT code and BoltzTraP2 26.3.1", "known_error": "In our tests on 28 metals, its plasma frequencies missed the measured ones by 13% in the median and were mostly too high, most of all in the magnets Fe and FeSn, at 1.7 and 2.6 times the measured."}, "notes": ["BoltzTraP2 interpolated the bands from 3542 irreducible k-points. The sums over the Fermi surface are at 300 K, without spin–orbit coupling. The plasma frequency is Drude's, unscreened. All electrons are taken to have one mean free path λ, which isn't calculated. Correlations that make electrons heavier are left out."], "structure": {"cell": {"a": 3.096, "c": 9.683}, "sites": [["Ta", "1a", 0, 0, 0], ["Ta", "2g", 0, 0, 0.3118], ["Nb", "1d", 0.5, 0.5, 0.5], ["Mn", "2h", 0.5, 0.5, 0.1564]], "relaxed_in": "r²SCAN", "starting_structure": "a calculated one from the Alexandria database"}, "values": {"plasma_frequency_eV": 5.08, "rms_fermi_velocity_1e5_m_per_s": 5.81, "resistivity_times_mean_free_path_1e-16_ohm_m2": 11.5, "lowest_plasma_frequency_eV": 3.52, "highest_plasma_frequency_eV": 5.71, "resistivity_times_mean_free_path_along_best_axis_1e-16_ohm_m2": 9.13, "resistivity_times_mean_free_path_along_worst_axis_1e-16_ohm_m2": 23.9}, "ground_state": {"method": "r²SCAN", "program": "dft", "energy_above_hull_meV_per_atom": 52, "magnetic_order": "none"}, "notes_on_the_results": {"notes": ["The plasma frequency is 5.71 eV in the ab plane and 3.52 along c, with a root mean square of 5.08. On their own k-mesh, these sums have 0.45 states per eV and atom at the Fermi level.", "The resistivity times λ is 9.13 × 10⁻¹⁶ Ω m² in the ab plane and 23.9 along c, with a harmonic mean of 11.5."]}, "run_times": {"this_property": ["r²SCAN single point with band energies, 6 runs (6 atoms, 486 k-points): from 6 s (bands at 216 k-points) to 26 s (bands at 320 k-points) on 4 vCPUs (AMD EPYC), summing to 1.9 min.", "r²SCAN single point with band energies, 4 runs (6 atoms, 486 k-points): from 9 s (bands at 528 k-points) to 15 s (bands at 1,771 k-points) on 16 vCPUs (AMD EPYC), summing to 52 s.", "BoltzTraP2, band interpolation and Boltzmann transport, 4 runs (6 atoms, 5 bands): from 4 s (90 irreducible k-points) to 15 s (1,360 irreducible k-points) on 4 vCPUs (AMD EPYC), summing to 30 s.", "BoltzTraP2, band interpolation and Boltzmann transport (6 atoms, 5 bands, 3,542 irreducible k-points): 67 s on 32 vCPUs (AMD EPYC).", "Together these used 59 vCPU-minutes."]}}